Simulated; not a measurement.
{"formula": "K5Tl3O", "space_group": "Cmcm", "property": "electric field gradients and quadrupole couplings", "method": {"name": "r²SCAN", "program": "dft", "known_error": "In our tests on 74 crystals, 83 quadrupole couplings of various elements lay typically 10% from the measured ones, and within 25% four times in five, though small ones can be far off."}, "notes": ["The gradients are for atoms at rest. Vzz is the tensor's principal value of largest size. A coupling is the size of eQVzz/h, for the isotope's tabulated quadrupole moment Q (Stone, IAEA, INDC(NDS)-0833, 2021). A site's number counts its element's sites in the structure's order.", "Spin–orbit coupling is left out, which can move the gradients at and beside Tl. In our tests it moved some heavy elements' by next to nothing, and Bi's in Bi₂Se₃ by over half.", "We haven't compared a gradient at Tl1, Tl2 and Tl3 with measurement, so the known error doesn't cover it.", "The remaining notes are on the crystal's structure and ground state.", "The ground state's band edges weren't searched for again with spin–orbit coupling, so its gap with that may be too wide. The ground state's two gaps alone don't show whether spin–orbit coupling has inverted the bands."], "caution": "Some of these results are doubtful; see the notes after them.", "structure": {"cell": {"a": 8.339, "b": 32.908, "c": 8.823}, "sites": [["K", "8f", 0, 0.0499, 0.0344], ["K", "8f", 0, 0.1803, 0.0337], ["K", "8g", 0.2004, 0.4933, 0.25], ["K", "8g", 0.2222, 0.7669, 0.25], ["K", "8g", 0.2542, 0.8714, 0.25], ["Tl", "8f", 0, 0.3157, 0.5579], ["Tl", "8f", 0, 0.4231, 0.539], ["Tl", "8g", 0.2131, 0.6258, 0.25], ["O", "4c", 0, 0.8241, 0.25], ["O", "4c", 0, 0.9895, 0.25]], "relaxed_in": "r²SCAN", "starting_structure": "a measured one from the Crystallography Open Database"}, "values": {"sites": {"K1": {"Vzz_1e21_V_per_m2": -2.7, "asymmetry": 0.8, "Vzz_axis": "along c", "isotope": "39K", "quadrupole_coupling_size_MHz": 3.93, "highest_NQR_line_MHz": 2.16}, "K2": {"Vzz_1e21_V_per_m2": -3.82, "asymmetry": 0.51, "Vzz_axis": "towards a neighbouring O", "isotope": "39K", "quadrupole_coupling_size_MHz": 5.56, "highest_NQR_line_MHz": 2.9}, "K3": {"Vzz_1e21_V_per_m2": -3.4, "asymmetry": 0.27, "Vzz_axis": "towards a neighbouring O", "isotope": "39K", "quadrupole_coupling_size_MHz": 4.96, "highest_NQR_line_MHz": 2.51}, "K4": {"Vzz_1e21_V_per_m2": -2.12, "asymmetry": 0.84, "Vzz_axis": "towards a neighbouring O", "isotope": "39K", "quadrupole_coupling_size_MHz": 3.09, "highest_NQR_line_MHz": 1.72}, "K5": {"Vzz_1e21_V_per_m2": -3.71, "asymmetry": 0.74, "Vzz_axis": "towards a neighbouring O", "isotope": "39K", "quadrupole_coupling_size_MHz": 5.41, "highest_NQR_line_MHz": 2.94}, "Tl1": {"Vzz_1e21_V_per_m2": 26.2, "asymmetry": 0.77}, "Tl2": {"Vzz_1e21_V_per_m2": -25.7, "asymmetry": 0.05}, "Tl3": {"Vzz_1e21_V_per_m2": 17.3, "asymmetry": 0.06}, "O1": {"Vzz_1e21_V_per_m2": 1.45, "asymmetry": 0.84, "isotope": "17O", "quadrupole_coupling_size_MHz": 0.9, "highest_NQR_line_MHz": 0.244}, "O2": {"Vzz_1e21_V_per_m2": -2.83, "asymmetry": 0.55, "isotope": "17O", "quadrupole_coupling_size_MHz": 1.75, "highest_NQR_line_MHz": 0.499}}}, "ground_state": {"method": "r²SCAN", "program": "dft", "energy_above_hull_meV_per_atom": 0, "magnetic_order": "none"}, "notes_on_the_results": {"notes": ["Where the asymmetry is near 1, Vzz's sign and axis say little.", "The remaining notes are on the crystal's structure and ground state.", "In r²SCAN, a gap as narrow as this crystal's is often half the real one, or less."]}, "run_times": {"this_property": ["r²SCAN single point with electric field gradients (36 atoms, 36 k-points): 26 s on 16 vCPUs (AMD EPYC)."]}}